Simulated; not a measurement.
{"formula": "Ag2SeO3", "space_group": "P2_1/c", "property": "point defect", "of": {"defect": "Cd on Ag's site", "site": ["Ag", "4e", 0.2293, 0.0848, 0.1271]}, "method": {"name": "DD-RSH-CAM supercell at one k-point, with the atoms held where r²SCAN left them after a search in PBEsol, and corrected for its size", "program": "VASP 6.6.1, with our DFT code for the band gap and the permittivities, and pydefect 0.10.1 for the correction", "known_error": "Seventeen donors' levels were 0.19 eV from measured ones on average, but the six deeper than 0.1 eV were 0.4 off and the worst 1.7."}, "notes": ["Charges from +1 to −1 were calculated, in a supercell of 96 atoms whose images lie 11.9 Å apart. There, at one mean-value k-point, away from Γ, VASP relaxed twelve defect structures with PBEsol, and then, with r²SCAN, the best at each charge that the defect held. A relaxation stops, often at its first step in the second functional, once it is predicted to gain under 4 meV more in the first or 8 meV in the second, and that gain is counted. One that runs out of steps may have up to 50 meV left. The size correction (after Kumagai and Oba) uses a static permittivity of 8.4 to 11.7 by axis. Of two sites it is on the one that is lowest at a charge of +1, by 0.14 eV in PBEsol. Its other charges were started only there, and on another site its levels may differ.", "Only the nearest neighbours are listed, so longer bonds may be left out.", "In our tests on nine oxides of Zn, Cd or main-group metals, DD-RSH-CAM's gap was always wider than the measured one, by 0.7 eV on average. So this gap may be too wide, and levels may lie nearer one edge or both than is given.", "The remaining notes are on the crystal's structure and ground state.", "r²SCAN puts Cu's and Ag's filled d levels too high, so such a compound's gap is typically 0.8 to 1.5 eV too narrow, and can close."], "caution": "Some of these results are doubtful; see the notes after them.", "structure": {"cell": {"a": 4.821, "b": 10.358, "c": 6.986, "beta": 89.7}, "sites": [["Ag", "4e", 0.2293, 0.0848, 0.1271], ["Ag", "4e", 0.2217, 0.7492, 0.0965], ["Se", "4e", 0.2515, 0.0924, 0.6578], ["O", "4e", 0.1034, 0.6064, 0.8557], ["O", "4e", 0.2739, 0.5347, 0.313], ["O", "4e", 0.3124, 0.2186, 0.812]], "relaxed_in": "r²SCAN", "starting_structure": "a calculated one from the Materials Project"}, "values": {"host_band_gap_eV": 4.6, "stable_charges": [1, -1], "transition_levels": [{"charges": "+1/-1", "above_valence_band_eV": 4.04, "below_conduction_band_eV": 0.56}]}, "ground_state": {"method": "r²SCAN", "program": "our DFT code", "energy_above_hull_meV_per_atom": 0, "magnetic_order": "none"}, "notes_on_the_results": {"notes": ["VASP then ran DD-RSH-CAM on three of the defect's structures and on the perfect cell, with the atoms held. Those are the states that were stable in r²SCAN or might become so, and the hybrid hasn't tested any other charge. The valence-band top is the perfect cell's highest level, moved by r²SCAN's step from its k-point to the true top, and the gap of 4.6 eV is DD-RSH-CAM's by our DFT code. DD-RSH-CAM's share of exact exchange falls from 100% at short range to 22% at long range, which is the inverse of the crystal's electronic permittivity, and is half way between at 0.3 Å.", "As the Fermi level rises through the gap, the defect's charge goes from +1 to −1. (+1/−1) lies 4.04 eV above the valence-band top and 0.56 eV below the conduction-band bottom. It takes more than one electron at once (negative U), and there the charge 0 lies 0.33 eV higher.", "Counting from the valence-band top, the study from r²SCAN's energies, in HSE06's gap of 3.3 eV, has (+1/−1) at 2.80 eV. That puts (+1/−1) 0.55 eV below HSE06's conduction-band bottom.", "At a charge of +1, it has 6 O at 2.27 to 2.41 Å, where Ag had 6 O at 2.45 to 2.63 Å. At a charge of −1, it has 3 O at 2.33 to 2.65 Å and 1 Ag at 2.76 Å, where Ag had 6 O at 2.45 to 2.63 Å (of which 3 O are now 2.96 to 3.02 Å away), and lies 0.3 Å off the site, and 3 O atoms have moved 0.6 to 0.8 Å off their sites.", "At a charge of −1 at least one starting structure didn't settle, or rearranged the whole cell, and is left out."]}, "run_times": {"this_property": ["Our DFT code, r²SCAN DFPT permittivity and Born charges with their ground state (24 atoms, 48 k-points, further k-points of its own for the field's response): 40 s on 16 vCPUs (AMD EPYC).", "Our DFT code, RPA@r²SCAN dielectric matrix at one q-point with its ground state (24 atoms, 2 k-points, 1,455 empty bands, 150 eV screening cutoff): 44 s on 16 vCPUs (AMD EPYC).", "Our DFT code, DD-RSH-CAM single point (24 atoms, 45 k-points): 4.6 min on 16 vCPUs (AMD EPYC).", "Our DFT code, DD-RSH-CAM's screened stand-in single point with band energies (24 atoms, 45 k-points, bands at 3 k-points): 6.7 min on 16 vCPUs (AMD EPYC).", "Our DFT code, r²SCAN single point (24 atoms, 36 k-points): 17 s on 4 vCPUs (AMD EPYC).", "Our DFT code, HSE06 single point with band energies (24 atoms, 45 k-points, bands at 3 k-points): 5.8 min on 16 vCPUs (AMD EPYC).", "Our DFT code, r²SCAN single point with band energies (24 atoms, 72 k-points, bands at 4 k-points): 13 s on 16 vCPUs (AMD EPYC).", "Our DFT code, r²SCAN DFPT Γ-point phonons, permittivity and Born charges with their ground state (24 atoms, 48 k-points, further k-points of its own for the field's response): 2.4 min on 16 vCPUs (AMD EPYC).", "pydefect, finite-size charge corrections, 14 runs: 3 s each on 4 vCPUs (AMD EPYC), summing to 42 s.", "Its runs, timed or not, include those on the perfect crystal, and the semilocal search for the defect's structures."]}}